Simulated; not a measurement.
{"formula": "Fe3Ni2", "space_group": "P4/mmm", "property": "magnetic ground state among collinear orders", "method": {"name": "r²SCAN", "program": "dft", "known_error": "On metals of V to Ni other than oxides and halides in our tests, it told rightly whether a magnet has a net moment or is an antiferromagnet in 82 of 96, made strong magnets' net moments 14% too large on average, and gave moments to 13 of 22 that have no magnetic order. Its competing phases and elements may have used one too. Put on one zero, their energies agreed within 0.13 meV per atom in nine of ten, but about one magnetic run in fifty ended in another state."}, "notes": ["The moments are spins alone, and a site's is that within a sphere whose radius is about 0.4 of its atom's shortest bond.", "A label such as Fe1 counts that element's sites, in the structure's order.", "Moments that are too large can reverse the polarisation's sign, as they do in iron.", "r²SCAN puts the magnetic metals Cr, Fe and Co too low in energy beside many of their compounds, so one that has been made can seem unstable, most of all where that element is among its competing phases.", "In our tests r²SCAN made most magnetic metals' net moments too large, a few by over half. A weak moment can be several times too large, and even a large one may not be real."], "caution": "Some of these results are doubtful; see the notes after them.", "structure": {"cell": {"a": 2.504, "c": 18.058}, "sites": [["Fe", "1a", 0, 0, 0], ["Fe", "1d", 0.5, 0.5, 0.5], ["Fe", "2g", 0, 0, 0.1965], ["Fe", "2g", 0, 0, 0.3924], ["Ni", "2h", 0.5, 0.5, 0.0981], ["Ni", "2h", 0.5, 0.5, 0.2947]], "relaxed_in": "r²SCAN", "starting_structure": "a calculated one from the Materials Project"}, "values": {"magnetic_order": "ferromagnetic", "kind_of_order_is_decided_in_this_method": true, "net_moment_μB_per_formula_unit": 9.75, "magnetisation_T": 2.01, "site_moments_μB": {"Fe1": 2.94, "Fe2": 2.89, "Fe3": 2.94, "Fe4": 2.9, "Ni1": 0.75, "Ni2": 0.76}, "spin_polarisation_at_fermi_level_percent": -59, "list_of_orders": [{"order": "parallel spins", "energy_meV_per_magnetic_atom": 0}, {"order": "spins opposed in none of the Fe1–Fe1 pairs at 2.51 Å, half of the Fe2–Fe4 pairs at 2.63 Å, none of the Fe3–Fe4 pairs at 3.53 Å and none of the Fe1–Fe3 pairs at 3.54 Å", "energy_meV_per_magnetic_atom": 24}, {"order": "spins opposed in none of the Fe1–Fe1 pairs at 2.51 Å, none of the Fe2–Fe4 pairs at 2.63 Å, none of the Fe3–Fe4 pairs at 3.53 Å and all of the Fe1–Fe3 pairs at 3.54 Å", "energy_meV_per_magnetic_atom": 50}, {"order": "spins opposed in all of the Fe1–Fe1 pairs at 2.51 Å, half of the Fe2–Fe4 pairs at 2.63 Å, all of the Fe3–Fe4 pairs at 3.53 Å and all of the Fe1–Fe3 pairs at 3.54 Å", "energy_meV_per_magnetic_atom": 233}]}, "measured": ["Measured on Fe0.6Ni0.4 (alloy, L1_0, P4/mmm): saturation magnetisation 1.847 T (film, partially ordered, alternate monolayer deposition).", "Measured on Fe0.6Ni0.4 (alloy, Fm-3m): saturation moment per atom 1.82 μB.", "Measured on Fe0.6Ni0.4 (alloy, Fm-3m): saturation moment per atom 1.673 μB (5 K, SQUID magnetometry).", "Measured on Fe0.6Ni0.4 (alloy, Fm-3m): saturation moment per atom 1.78 μB (magnetisation)."], "ground_state": {"method": "r²SCAN", "program": "dft", "energy_above_hull_meV_per_atom": 18}, "notes_on_the_results": {"notes": ["By their coarse meshes of k-points, the list's energies can be several meV off.", "The polarisation is averaged over about 0.1 eV, and is negative since it favours the minority spin.", "This is the lowest state found from 29 collinear starts. The list's distances and energies, per Fe or Ni atom, are from rougher runs with fewer k-points, on the structure relaxed from parallel spins. With the two compared states relaxed and with the full k-points, the best other state lies 24 meV per Fe or Ni atom higher. The list leaves out further states, from +50 up."]}}